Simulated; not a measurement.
{"formula": "CeYCl5", "space_group": "P2_1/m", "property": "magnetic ground state among collinear orders", "method": {"name": "r²SCAN+U (U = 1 eV on Ce)", "program": "dft", "known_error": "On oxides and halides of Ce and uranium we have tested it on only two measured magnets, which are too few to give its error."}, "notes": ["The moments are spins alone, and a site's is that within a sphere whose radius is about 0.4 of its atom's shortest bond.", "In our tests on UO₂, CeO₂ and CeF₃, the gap in r²SCAN+U was about 1 to 3 eV too narrow (against the measured gaps in Chen and Kaltsoyannis, J. Phys. Chem. C 126, 11426, 2022; Lukens et al., Chemical Science, 2023; and Itoh et al., Journal of Luminescence, 2009)."], "caution": "Some of these results are doubtful; see the notes after them.", "structure": {"cell": {"a": 7.288, "b": 4.018, "c": 12.577, "beta": 91.14}, "sites": [["Ce", "2e", 0.0616, 0.25, 0.3331], ["Y", "2e", 0.5754, 0.25, 0.8457], ["Cl", "2e", 0.1569, 0.25, 0.5675], ["Cl", "2e", 0.32, 0.25, 0.0141], ["Cl", "2e", 0.6582, 0.25, 0.219], ["Cl", "2e", 0.6517, 0.25, 0.6342], ["Cl", "2e", 0.9486, 0.25, 0.8331]], "relaxed_in": "r²SCAN+U (U = 1 eV on Ce)", "starting_structure": "a calculated one from the Alexandria database"}, "values": {"magnetic_order": "ferromagnetic", "kind_of_order_is_decided_in_this_method": false, "net_moment_μB_per_formula_unit": 2.0, "magnetisation_T": 0.13, "site_moments_μB": {"Ce": 1.25, "Y": 0.16}, "list_of_orders": [{"order": "parallel spins", "energy_meV_per_magnetic_atom": 0}, {"order": "spins opposed in none of the Y–Y pairs at 4.52 Å, none at 7.29 Å and all of the Ce–Ce pairs at 4.76 Å", "energy_meV_per_magnetic_atom": 0.3}, {"order": "spins opposed in all of the Y–Y pairs at 4.52 Å, none at 7.29 Å and none of the Ce–Ce pairs at 4.76 Å", "energy_meV_per_magnetic_atom": 0.5}]}, "ground_state": {"method": "r²SCAN+U", "program": "dft", "energy_above_hull_meV_per_atom": 2}, "notes_on_the_results": {"notes": ["By their coarse meshes of k-points, the list's energies can be several meV off.", "The lowest orders that were compared lie within 1 meV per magnetic atom of each other, so in this method the crystal would order only below about 10 K, if at all, unless other pairs of spins couple more strongly.", "The magnetic order is undecided, since the lowest states are too close to rank with confidence. One of them has opposed spins and no net moment, and the values are for another.", "This is the lowest state found from 23 collinear starts. The list's distances and energies, per Ce, are from rougher runs with fewer k-points, on the structure relaxed from parallel spins. With the full k-points, and relaxed only where that promised a gain, the best other state lies 0.2 meV per Ce higher. In the rougher runs, an opposed order at +0.6 meV per Ce has a gap in r²SCAN+U that is 0.06 eV wider than parallel spins'. The list leaves out further states, from +0.6 up.", "An order of the f orbitals shifts atoms by up to 0.02 Å, which is averaged out in the structure that is given. Before that averaging, Ce has 8 Cl at 2.85 to 3.25 Å.", "The electrons with a U may settle in several states, and this is the lowest that a search found in this cell. The orbitals with a U have less symmetry than the starting structure, and the atoms were free to follow. The moment on Ce is the spin alone, without the orbital moment, which opposes the spin and is usually larger. A run that starts from free atoms' orbitals, with high parallel spins, ends instead in another insulating state. That lies 9 meV per atom above the lowest state that a search of the orbitals finds, with both on a starting guess that a learned potential had relaxed and DFT hadn't."]}}